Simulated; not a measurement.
{"formula": "Na2CuMnF8", "space_group": "C2/m", "property": "band gap", "method": {"name": "HSE06, without phonons or spin–orbit coupling", "program": "dft", "known_error": "In our tests on 44 magnetic insulators of 3d metals, HSE06 missed the measured gap, mostly an edge of absorption, by 0.7 eV on average, and was usually too wide."}, "notes": ["Whether the gap is direct is judged in the zone of the magnetic cell, which is twice as large as the crystal's primitive cell and folds its bands.", "Excitations within a partly filled d shell can absorb light far below this gap.", "The remaining notes are on the crystal's structure and ground state.", "r²SCAN+U can choose the wrong magnetic order, or give one to a crystal that really has none."], "caution": "The crystal's structure or ground state is in some doubt; see the notes after the results.", "values": {"band_gap_eV": 4.3, "gap_type": "indirect", "least_direct_gap_eV": 4.34, "sizes_of_the_largest_moments_within_atomic_spheres_μB": {"Mn": 2.53, "Cu": 0.79}}, "structure": {"cell": {"a": 7.074, "b": 6.679, "c": 6.427, "beta": 90.79}, "sites": [["Na", "4i", 0.4953, 0, 0.2471], ["Cu", "2a", 0, 0, 0], ["Mn", "2c", 0, 0, 0.5], ["F", "4g", 0, 0.2709, 0], ["F", "4h", 0, 0.2692, 0.5], ["F", "4i", 0.1678, 0, 0.2855], ["F", "4i", 0.1801, 0, 0.7043]], "relaxed_in": "r²SCAN+U (U = 1.7 eV on Mn)", "starting_structure": "a calculated one from the Alexandria database"}, "ground_state": {"method": "r²SCAN+U", "program": "dft", "energy_above_hull_meV_per_atom": 35, "band_gap_eV": 1.82, "magnetic_order": "antiferromagnetic", "kind_of_order_is_decided_in_this_method": false}, "notes_on_the_results": {"notes": ["The remaining notes are on the crystal's structure and ground state.", "The crystal's relaxation began in space group P-1 with 12 atoms in the primitive cell, and ended within 0.03 Å of the higher symmetry of space group C2/m.", "The magnetic order is undecided, since the lowest states are too close to rank with confidence.", "The gap depends on the order: in r²SCAN+U and on the same k-points, another state, with a net moment of 2.0 μB per formula unit, has a gap that is 0.12 eV narrower."]}, "run_times": {"this_property": ["HSE06 single point with band energies (24 atoms, 30 k-points, bands at 6 k-points, spin-polarised): 29 s on 16 vCPUs (AMD EPYC)."]}}